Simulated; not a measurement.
{"formula": "Sr3BiV3O12", "space_group": "C2/m", "property": "band gap", "method": {"name": "HSE06, without phonons or spin–orbit coupling, but for the values that name the coupling", "program": "dft"}, "notes": ["The change that spin–orbit coupling makes to the gap is from HSE06 made self-consistent with it.", "HSE06's band edges weren't searched for again with the coupling, so its gap with that may really be narrower.", "Coordinates of k are in the reciprocal axes of the conventional cell."], "caution": "The crystal's structure or ground state is in some doubt; see the notes after the results.", "values": {"band_gap_eV": 4.38, "gap_type": "indirect", "valence_top_at": "zone-boundary point k = (0, 1, 0.5)", "conduction_bottom_at": "zone-boundary point k = (0, 0, 0.5)", "least_direct_gap_eV": 4.46, "least_direct_gap_at": "zone-boundary point k = (0, 1, 0.5)", "band_gap_with_spin_orbit_eV": 3.91, "least_direct_gap_with_spin_orbit_eV": 3.99}, "structure": {"cell": {"a": 9.83, "b": 16.88, "c": 7.329, "beta": 117.1}, "sites": [["Sr", "4i", 0.194, 0, 0.6216], ["Sr", "8j", 0.2074, 0.3431, 0.5978], ["Bi", "4g", 0, 0.3163, 0], ["V", "4i", 0.396, 0, 0.2099], ["V", "8j", 0.0892, 0.168, 0.7855], ["O", "4i", 0.2595, 0, 0.9736], ["O", "4i", 0.3185, 0, 0.3772], ["O", "8j", 0.0225, 0.2511, 0.3201], ["O", "8j", 0.0005, 0.4127, 0.2418], ["O", "8j", 0.0274, 0.0896, 0.3163], ["O", "8j", 0.1582, 0.1842, 0.0411], ["O", "8j", 0.2415, 0.16, 0.7267]], "relaxed_in": "r²SCAN", "starting_structure": "a calculated one from the Materials Project"}, "ground_state": {"method": "r²SCAN", "program": "dft", "energy_above_hull_meV_per_atom": 77, "band_gap_eV": 3.39, "band_gap_with_spin_orbit_eV": 3.03, "magnetic_order": "none"}, "notes_on_the_results": {"notes": ["The remaining notes are on the crystal's structure and ground state.", "The ground state's band edges weren't searched for again with spin–orbit coupling, so its gap with that may be too wide."], "on_the_method": {"known_error": "In our tests on 35 oxides of early transition metals to which it gave over 4 eV, HSE06's gap was always wider than the measured one, mostly an edge of absorption, by 1.0 eV on average."}}, "run_times": {"this_property": ["HSE06 single point with band energies, 2 runs (38 atoms): 36 s (12 k-points, bands at 6 k-points) and 72 s (9 k-points, bands at 3 k-points) on 16 vCPUs.", "HSE06+SOC single point with band energies (38 atoms, 9 k-points, bands at 3 k-points): 7.7 min on 32 vCPUs (Intel Xeon).", "Together these used 4.6 vCPU-hours."]}}